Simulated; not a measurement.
{"formula": "BaCa6Mg2", "space_group": "C2/m", "property": "electric field gradients and quadrupole couplings", "method": {"name": "r²SCAN", "program": "dft", "known_error": "In our tests on 74 crystals, none a known magnet or with a U, 83 quadrupole couplings lay typically 10% from the measured ones, but small ones can be far off, and in four salts with nearly degenerate d orbitals Fe's Mössbauer splittings were mostly 1.6 to 3 times too large."}, "notes": ["The gradients are for atoms at rest. Vzz is the tensor's principal value of largest size. A coupling is the size of eQVzz/h, for the isotope's tabulated quadrupole moment Q (Stone, IAEA, INDC(NDS)-0833, 2021). A site's number counts its element's sites in the structure's order."], "caution": "Some of these results are doubtful; see the notes after them.", "structure": {"cell": {"a": 14.297, "b": 4.039, "c": 13.317, "beta": 108.55}, "sites": [["Ba", "2a", 0, 0, 0], ["Ca", "4i", 0.0147, 0, 0.3316], ["Ca", "4i", 0.3024, 0, 0.1317], ["Ca", "4i", 0.3235, 0, 0.4272], ["Mg", "4i", 0.3371, 0, 0.7599]], "relaxed_in": "r²SCAN", "starting_structure": "a calculated one from the Alexandria database"}, "values": {"sites": {"Ba": {"Vzz_1e21_V_per_m2": -7.93, "asymmetry": 0.92, "isotope": "137Ba", "quadrupole_coupling_size_MHz": 45.3, "highest_NQR_line_MHz": 25.6}, "Ca1": {"Vzz_1e21_V_per_m2": -0.62, "asymmetry": 0.95, "isotope": "43Ca", "quadrupole_coupling_size_MHz": 0.609, "highest_NQR_line_MHz": 0.118}, "Ca2": {"Vzz_1e21_V_per_m2": 0.52, "asymmetry": 0.34, "isotope": "43Ca", "quadrupole_coupling_size_MHz": 0.509, "highest_NQR_line_MHz": 0.108}, "Ca3": {"Vzz_1e21_V_per_m2": -0.49, "asymmetry": 0.24, "isotope": "43Ca", "quadrupole_coupling_size_MHz": 0.486, "highest_NQR_line_MHz": 0.104}, "Mg": {"Vzz_1e21_V_per_m2": -0.13, "asymmetry": 0.71, "Vzz_axis": "at 75° to its shortest bond (to Ca)", "isotope": "25Mg", "quadrupole_coupling_size_MHz": 0.639, "highest_NQR_line_MHz": 0.177}}}, "ground_state": {"method": "r²SCAN", "program": "dft", "energy_above_hull_meV_per_atom": 34, "magnetic_order": "ferromagnetic", "kind_of_order_is_decided_in_this_method": false}, "notes_on_the_results": {"notes": ["The run for the nuclei lost most of the crystal's weak moments, so its values aren't those of the magnetic state.", "At Ba, Ca1, Ca2 and Ca3, a coarser mesh of k-points may change the gradient by up to a quarter, or by 0.04 × 10²¹ V/m² where it is small.", "Where the asymmetry is near 1, Vzz's sign and axis say little.", "The remaining notes are on the crystal's structure and ground state.", "The magnetic order is undecided, since no order with opposed spins was tried. DFT often gives a metal weak moments that the real one lacks, so this one's may not be real."]}, "run_times": {"this_property": ["r²SCAN single point with electric field gradients, 2 runs (9 atoms, spin-polarised): 2.8 min (540 k-points) and 5.5 min (1,215 k-points) on 16 vCPUs (AMD EPYC)."]}}